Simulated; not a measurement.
{"material": "amorphous Si₅₇Mg₄₃ oxynitride with 56% N", "family": "silicate glasses and oxynitrides", "design": {"base": "Si", "second": "Mg", "second_percent": 43, "third": null, "third_percent": 0, "fourth": null, "fourth_percent": 0, "nitrogen": 56}, "nominal_atomic_percent": {"Mg": 19.31, "N": 30.85, "O": 24.24, "Si": 25.6}, "method": "One cell of this glass, which learned potentials quenched from the melt and DFT then relaxed. One cell's values scatter about the glass's. Springs kept the hot anions from pairing. So fast a quench leaves more disorder than a real glass has, and the composition may really crystallise or unmix. VASP then calculated the cells in r²SCAN+rVV10 at one k-point, without spin. A cell counts as relaxed if no force is over 0.15 eV/Å. A learned potential proposes how the ions follow a strain or a field, and directions in which it slides are pinned. That can leave one cell's modulus a fifth too high. The moduli are Voigt's averages, an upper bound. Neighbours are counted within 1.32 times the cation's usual distance to its three nearest anions, and their means are over the cations. The mean bond length averages each kind of bond's median. The formation energy is from the elements' crystals and molecules, whose runs had their own cutoff and k-meshes, with no correction. The electrons' responses are plain r²SCAN's. The spectrum is of independent electrons on a finer mesh, with the empty bands raised by HSE06's shift. Tauc's line is fitted where α is 30,000 to 200,000 per cm, and no gap is given where it ends well below the cells' lowest transitions. The index is at 633 nm, from ε∞ in a finite field, with that spectrum's dispersion.", "check_against_measurements": {"summary": "Against measurements on dense films and bulk glasses of oxides and oxynitrides, this method's mean error, and its root-mean-square error in a change, were: density 1% low and 5% (45 cases); Young's modulus 18% low and 21% (29 cases); index 1% high and 3% (34 cases); dielectric constant κ 3% low and 37% (76 cases); Tauc gap 13% low and 23% (31 cases, and 1 with no value). Over amorphous materials of all sorts, they were 1% high and 2% for 50 bond lengths, and 1% high and 13% for 53 coordination numbers. No formation energy or thermal conductivity was compared.", "properties": {"density": {"bar": "met", "least_change_taken_as_resolved": "12%"}, "Young's modulus": {"bar": "missed, with an error in a change of 21% (23% among films), against a bar of 11% and 64% for predicting no change", "least_change_taken_as_resolved": "26%"}, "refractive index": {"bar": "missed, with an error in a change of 4.1% among films, against a bar of 3.5% and 19% for predicting no change", "least_change_taken_as_resolved": "7%"}, "dielectric constant κ": {"bar": "missed, with an error in a change of 37% (45% among films), against a bar of 15% and 90% for predicting no change", "least_change_taken_as_resolved": "45%"}, "Tauc gap": {"bar": "missed, with an error in a change of 23%, against a bar of 9% and 39% for predicting no change", "least_change_taken_as_resolved": "26%"}, "mean bond length": {"bar": "missed, with an error in a change of 2.7% among films, against a bar of 2% and 22% for predicting no change", "least_change_taken_as_resolved": "4%"}, "mean coordination number": {"bar": "missed, with an error in a change of 13% (15% among films), against a bar of 10% and 69% for predicting no change", "least_change_taken_as_resolved": "17%"}}}, "atoms_in_the_cell": {"Mg": 19, "N": 30, "O": 24, "Si": 25}, "density_g_per_cm3": 2.833, "youngs_modulus_gpa": 151.644, "mean_coordination": 4.205, "mean_bond_length_angstrom": 1.882, "formation_energy_ev_per_atom": -1.906, "bulk_modulus_gpa": 113.31, "shear_modulus_gpa": 59.378, "failures": [], "structure_from_the_learned_potential": {"cubic_cell_side_angstrom": 10.497, "positions_angstrom": {"Mg": [[7.91, 0.095, 0.741], [0.661, 9.375, 5.945], [3.415, 8.666, 4.558], [1.737, 3.97, 3.14], [9.339, 2.723, 3.356], [10.093, 1.588, 8.449], [2.572, 4.667, 7.781], [7.4, 8.69, 8.994], [6.274, 3.982, 2.273], [2.836, 2.19, 9.864], [6.579, 1.806, 4.819], [5.449, 6.999, 7.221], [8.819, 0.308, 5.57], [4.505, 0.241, 1.895], [10.325, 5.377, 9.377], [3.808, 6.225, 2.81], [10.416, 5.895, 4.575], [4.854, 0.116, 9.614], [3.34, 1.613, 6.682]], "N": [[5.766, 6.624, 2.457], [1.27, 6.391, 8.239], [8.226, 3.149, 4.979], [9.456, 1.556, 1.415], [4.752, 8.454, 8.51], [5.013, 2.546, 5.989], [0.154, 5.44, 2.576], [7.251, 4.213, 7.026], [2.648, 8.487, 6.573], [8.707, 6.115, 5.525], [8.452, 6.747, 1.332], [9.394, 4.268, 0.244], [2.04, 8.896, 9.262], [6.973, 2.504, 0.894], [3.595, 4.381, 4.15], [3.156, 0.36, 8.212], [1.044, 1.262, 9.974], [7.843, 1.339, 7.039], [0.578, 6.951, 0.316], [0.235, 1.389, 5.111], [4.583, 5.008, 7.081], [3.405, 6.7, 10.207], [4.355, 1.586, 0.424], [5.798, 2.615, 8.713], [6.995, 8.027, 4.607], [5.012, 4.363, 0.556], [2.193, 7.566, 2.624], [6.855, 0.034, 9.456], [1.693, 9.858, 4.023], [4.493, 6.896, 4.929]], "O": [[6.239, 7.503, 10.433], [2.346, 5.686, 6.041], [5.001, 9.732, 3.616], [7.054, 9.046, 2.043], [1.267, 10.112, 1.434], [2.634, 4.116, 9.634], [5.339, 2.399, 3.355], [6.393, 5.162, 4.527], [7.462, 0.212, 4.133], [8.536, 2.17, 9.345], [2.53, 5.145, 1.565], [1.908, 2.947, 6.917], [0.442, 0.017, 7.707], [7.324, 7.651, 7.316], [9.011, 8.968, 10.41], [0.557, 3.964, 4.752], [10.162, 8.497, 2.388], [1.347, 1.906, 2.551], [0.613, 7.398, 5.559], [2.967, 1.705, 4.581], [9.92, 3.142, 7.142], [9.162, 8.983, 5.925], [8.236, 4.288, 2.644], [4.397, 9.227, 0.605]], "Si": [[8.172, 7.693, 5.892], [1.522, 1.034, 4.039], [1.323, 6.356, 1.794], [3.882, 5.403, 5.513], [7.719, 4.788, 5.408], [6.867, 7.407, 1.475], [3.289, 9.114, 7.996], [7.147, 1.423, 8.626], [0.574, 1.079, 1.132], [6.618, 9.406, 3.658], [5.507, 2.777, 0.043], [1.689, 7.055, 6.68], [4.257, 2.858, 4.466], [8.308, 2.904, 6.661], [5.63, 3.621, 7.259], [9.171, 5.181, 1.683], [1.553, 10.48, 8.909], [5.996, 6.726, 4.125], [0.59, 2.874, 5.944], [4.628, 7.956, 10.148], [9.655, 7.908, 0.927], [8.569, 2.768, 0.425], [1.815, 7.288, 9.615], [1.234, 8.982, 2.647], [3.562, 5.02, 0.153]]}}, "structure_relaxed_by_dft": {"cubic_cell_side_angstrom": 10.488, "positions_angstrom": {"Mg": [[7.89, 0.11, 0.735], [0.66, 9.367, 5.942], [3.426, 8.674, 4.569], [1.738, 3.951, 3.124], [9.304, 2.73, 3.336], [10.102, 1.607, 8.456], [2.56, 4.668, 7.77], [7.406, 8.671, 8.988], [6.264, 3.963, 2.276], [2.835, 2.179, 9.846], [6.583, 1.809, 4.844], [5.438, 6.991, 7.223], [8.823, 0.312, 5.574], [4.48, 0.221, 1.901], [10.3, 5.366, 9.354], [3.807, 6.227, 2.813], [10.414, 5.88, 4.559], [4.844, 0.097, 9.615], [3.352, 1.609, 6.677]], "N": [[5.77, 6.616, 2.455], [1.264, 6.39, 8.222], [8.228, 3.166, 4.983], [9.452, 1.565, 1.422], [4.739, 8.443, 8.504], [5.01, 2.56, 5.995], [0.155, 5.408, 2.559], [7.251, 4.22, 7.04], [2.637, 8.487, 6.564], [8.706, 6.122, 5.507], [8.446, 6.745, 1.324], [9.37, 4.264, 0.231], [2.03, 8.889, 9.255], [6.968, 2.478, 0.898], [3.592, 4.379, 4.143], [3.151, 0.361, 8.217], [1.036, 1.261, 9.973], [7.808, 1.343, 7.017], [0.569, 6.943, 0.312], [0.251, 1.38, 5.11], [4.572, 5.012, 7.076], [3.396, 6.684, 10.191], [4.343, 1.573, 0.437], [5.788, 2.615, 8.716], [6.995, 8.032, 4.596], [5.008, 4.347, 0.563], [2.188, 7.545, 2.613], [6.84, 0.022, 9.439], [1.709, 9.85, 4.012], [4.482, 6.898, 4.915]], "O": [[6.24, 7.496, 10.413], [2.339, 5.683, 6.028], [5.004, 9.73, 3.613], [7.053, 9.044, 2.032], [1.259, 10.098, 1.433], [2.628, 4.105, 9.623], [5.359, 2.404, 3.366], [6.379, 5.173, 4.557], [7.469, 0.224, 4.126], [8.521, 2.155, 9.332], [2.532, 5.131, 1.566], [1.913, 2.935, 6.919], [0.436, 0.029, 7.696], [7.311, 7.641, 7.303], [9.008, 8.97, 10.396], [0.569, 3.957, 4.749], [10.157, 8.483, 2.394], [1.356, 1.904, 2.544], [0.617, 7.399, 5.523], [2.977, 1.701, 4.577], [9.918, 3.131, 7.135], [9.159, 8.984, 5.935], [8.211, 4.293, 2.631], [4.39, 9.203, 0.615]], "Si": [[8.169, 7.692, 5.882], [1.535, 1.032, 4.032], [1.316, 6.339, 1.785], [3.878, 5.405, 5.505], [7.717, 4.795, 5.416], [6.864, 7.399, 1.469], [3.279, 9.106, 7.989], [7.127, 1.414, 8.61], [0.574, 1.078, 1.139], [6.624, 9.407, 3.65], [5.5, 2.763, 0.052], [1.68, 7.056, 6.66], [4.263, 2.862, 4.464], [8.297, 2.908, 6.667], [5.625, 3.631, 7.27], [9.158, 5.178, 1.673], [1.544, 10.472, 8.905], [5.992, 6.729, 4.122], [0.598, 2.865, 5.937], [4.622, 7.937, 10.138], [9.646, 7.906, 0.927], [8.557, 2.762, 0.42], [1.806, 7.281, 9.604], [1.242, 8.967, 2.645], [3.557, 5.006, 0.156]]}}, "run_times": ["melt and quench on the learned potential PET-MAD-S 1.6 (with VASP's single points, to correct its pressure), 6 runs (96 to 102 atoms): 2,507 to 6,013 s each on 4 vCPUs (AMD EPYC, Intel Xeon).", "r²SCAN+rVV10 relaxation in VASP, 6 runs (96 to 102 atoms): 176 to 245 s each on 16 vCPUs (AMD EPYC, Intel Xeon).", "r²SCAN response to a field in VASP, 4 runs (98 to 102 atoms): 455 to 607 s each on 16 vCPUs (AMD EPYC, Intel Xeon).", "r²SCAN+rVV10 force constants in VASP, 4 runs (98 to 102 atoms): 355 to 743 s each on 16 vCPUs (AMD EPYC, Intel Xeon).", "r²SCAN+rVV10 elastic constants in VASP, 6 runs (96 to 102 atoms): 442 to 773 s each on 16 vCPUs (AMD EPYC, Intel Xeon).", "HSE06 levels in VASP, 4 runs (98 to 102 atoms): 70 to 137 s each on 16 vCPUs (AMD EPYC, Intel Xeon).", "r²SCAN optical spectrum in VASP, 4 runs (98 to 102 atoms): 234 to 332 s each on 16 vCPUs (AMD EPYC, Intel Xeon)."]}